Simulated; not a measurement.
{"formula": "ScMnRu2", "space_group": "P4/mmm", "property": "orbital make-up of the electronic states", "method": {"name": "r²SCAN, with Löwdin's projections of the states", "program": "our DFT code", "known_error": "In our tests on 61 crystals, our DFT code and VASP agreed within 0.05 eV on a centre and 1 point on a share nine times in ten, but another choice of orbitals often changes a share by 10 to 60% of itself, and typically moves a centre by 0.1 eV, or by 0.3 for an early metal's d and 0.7 for a metal's p."}, "notes": ["Our DFT code projects the states on free atoms' orbitals, made orthogonal by Löwdin's method, and our own script averages over energy, so counts and shares are approximate.", "A shell's centre is the mean energy of the middle 80% of its filled states, over all its element's atoms, and its marks are the means around their 10% and 90% points. Its count includes its share of the bonds, so a formally empty shell has one too.", "Energies are from the Fermi level, and states are counted down to −12 eV, or −17 for Sc 3d. A shell may have gaps between its marks, so its centre is a mean and needn't be a level. Weight in a distant band can pull a mark far out, and the centre too.", "Densities of states are of both spins, and are converged to about 5%, except beside narrow peaks and in dips. Those at the Fermi level are averaged over about 0.1 eV, so beside a steep edge they take in its tail.", "The rest of the states lies in shells that aren't named, such as most elements' outer s, or in no orbital, as between the atoms. Most metals' empty p shells aren't projected on, so their neighbours' counts and shares take in part of that weight.", "The d shell of Sc is wide enough to take in part of the neighbours' states, so its weight in the filled states and at the Fermi level can be too high.", "The remaining notes are on the crystal's structure and ground state.", "r²SCAN can give a metal moments that are too large, or that the real one lacks, and can choose the wrong order."], "caution": "The crystal's structure or ground state is in some doubt; see the notes after the results.", "structure": {"cell": {"a": 4.341, "c": 3.139}, "sites": [["Sc", "1a", 0, 0, 0], ["Mn", "1c", 0.5, 0.5, 0], ["Ru", "2e", 0, 0.5, 0.5]], "relaxed_in": "r²SCAN", "starting_structure": "a calculated one from the Alexandria database"}, "values": {"filled_shells": {"Sc 3d": {"electrons_per_atom": 1.9, "centre_eV": -2.24, "lower_mark_eV": -4.0, "upper_mark_eV": -0.6}, "Mn 3d": {"electrons_per_atom": 5.5, "centre_eV": -2.73, "lower_mark_eV": -4.1, "upper_mark_eV": -0.8}, "Ru 4d": {"electrons_per_atom": 7.5, "centre_eV": -2.11, "lower_mark_eV": -3.9, "upper_mark_eV": -0.6}}, "states_at_the_fermi_level_per_eV_per_atom": 0.69, "mean_states_per_eV_per_atom_in_ranges_from_the_fermi_level": {"−1.5 to 0 eV": 1.35, "−0.3 to 0 eV": 0.81, "0 to 0.3 eV": 0.59, "0 to 1.5 eV": 0.48}, "shares_at_the_fermi_level_percent": {"Ru 4d": 50, "Mn 3d": 18, "Sc 3d": 12, "the rest": 20}, "states_at_the_fermi_level_per_eV_per_atom_of_its_element": {"Sc 3d": 0.32, "Mn 3d": 0.5, "Ru 4d": 0.68}}, "ground_state": {"method": "r²SCAN", "program": "our DFT code", "energy_above_hull_meV_per_atom": 19, "magnetic_order": "ferromagnetic", "kind_of_order_is_decided_in_this_method": false}, "notes_on_the_results": {"notes": ["Within 1.5 eV of the Fermi level the density of states, per eV and atom and averaged over about 0.1 eV, is highest (1.97) at −1.30 eV. Within 1.5 eV of the Fermi level it is lowest (0.29) at +1.30 eV.", "The remaining notes are on the crystal's structure and ground state.", "The magnetic order is undecided, since the lowest states are too close to rank with confidence."]}, "run_times": {"this_property": ["Our DFT code, r²SCAN single point with density of states (4 atoms, 704 k-points, 4,725-point k-mesh for the density of states, spin-polarised): 32 s on 4 vCPUs (AMD EPYC)."]}}